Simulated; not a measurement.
{"formula": "C17H17N3", "space_group": "P-1", "property": "relaxed structure and formation energy", "method": {"name": "r²SCAN+rVV10", "program": "dft", "known_error": "On molecular and organic crystals with hydrogen in our tests, none with a Hubbard U, it put 14 formation energies 0.1 eV per atom below their measured enthalpies, and made volumes 5% too small, on average. Its competing phases and elements may have used any of our builds. Put on one zero, their energies agreed within 0.13 meV per atom in nine of ten, but about one magnetic run in fifty ended in another state."}, "notes": ["The hull is built from a list of measured and predicted phases of these elements, in the same method. Most of those were relaxed by a learned potential and then loosely by DFT, which in a few left the potential's cell as it was.", "The formation energy leaves out zero-point energy, which matters with so much hydrogen.", "The cohesive energy is relative to free atoms, and not to free molecules.", "An organic compound can lie far above the hull and still keep, since its bonds change only over high barriers.", "The groups are judged by their atoms' distances, and leave out bonds to metals.", "A label such as C1 counts that element's sites, in the structure's order.", "The formation energy is relative to graphite, H₂ molecules and N₂ molecules.", "Our list of phases has no other structure of this formula, so none was compared.", "In a crystal of molecules, the gap in r²SCAN+rVV10 was typically 35 to 45% narrower than by G₀W₀ in our tests."], "structure": {"cell": {"a": 5.549, "b": 8.753, "c": 14.334, "alpha": 103.15, "beta": 98.75, "gamma": 94.24}, "sites": [["C", "2i", 0.0106, 0.487, 0.3076], ["C", "2i", 0.0554, 0.6058, 0.3995], ["C", "2i", 0.0775, 0.1818, 0.4871], ["C", "2i", 0.1221, 0.2948, 0.5749], ["C", "2i", 0.1439, 0.8332, 0.5764], ["C", "2i", 0.1751, 0.3732, 0.9377], ["C", "2i", 0.2102, 0.5869, 0.7482], ["C", "2i", 0.2411, 0.087, 0.9149], ["C", "2i", 0.278, 0.6223, 0.4631], ["C", "2i", 0.2577, 0.8761, 0.2814], ["C", "2i", 0.2931, 0.2322, 0.8929], ["C", "2i", 0.3214, 0.7347, 0.5512], ["C", "2i", 0.3089, 0.8015, 0.9028], ["C", "2i", 0.3569, 0.9572, 0.877], ["C", "2i", 0.4587, 0.2429, 0.83], ["C", "2i", 0.4274, 0.8872, 0.2108], ["C", "2i", 0.4774, 0.029, 0.1853], ["H", "2i", -0.0034, 0.3782, 0.8944], ["H", "2i", 0.1158, 0.0774, 0.965], ["H", "2i", 0.2889, 0.4831, 0.943], ["H", "2i", 0.1384, 0.9701, 0.2861], ["H", "2i", 0.1792, 0.9217, 0.6449], ["H", "2i", 0.2147, 0.1036, 0.4689], ["H", "2i", 0.1432, 0.763, 0.2613], ["H", "2i", 0.2248, 0.8148, 0.9678], ["H", "2i", 0.144, 0.3694, 1.0106], ["H", "2i", 0.2936, 0.3044, 0.6248], ["H", "2i", 0.3992, 0.5787, 0.7389], ["H", "2i", 0.3616, 0.8861, 0.3544], ["H", "2i", 0.4152, 0.5456, 0.4427], ["H", "2i", 0.3827, 0.1294, 0.213], ["H", "2i", 0.4939, 0.7447, 0.6006], ["H", "2i", 0.4801, 0.7498, 0.9155], ["H", "2i", 0.503, 0.3555, 0.8129], ["N", "2i", 0.0975, 0.3227, 0.1815], ["N", "2i", 0.1466, 0.6865, 0.8245], ["N", "2i", 0.1938, 0.4281, 0.2617]], "relaxed_in": "r²SCAN+rVV10", "before_relaxation": {"source": "a measured one from the Crystallography Open Database", "space_group": "P-1", "cell": {"a": 5.647, "b": 9.069, "c": 14.814, "alpha": 104.53, "beta": 98.37, "gamma": 93.92}, "sites": [["C", "2i", 0.0008, 0.4775, 0.3059], ["C", "2i", 0.0454, 0.5987, 0.3951], ["C", "2i", 0.0803, 0.19, 0.495], ["C", "2i", 0.122, 0.3023, 0.58], ["C", "2i", 0.1313, 0.8234, 0.566], ["C", "2i", 0.1613, 0.3581, 0.9379], ["C", "2i", 0.2129, 0.5931, 0.7476], ["C", "2i", 0.2429, 0.0828, 0.913], ["C", "2i", 0.2574, 0.6144, 0.4578], ["C", "2i", 0.2787, 0.8755, 0.2817], ["C", "2i", 0.2834, 0.2232, 0.892], ["C", "2i", 0.3005, 0.726, 0.5428], ["C", "2i", 0.3141, 0.8076, 0.8973], ["C", "2i", 0.3573, 0.9594, 0.8741], ["C", "2i", 0.4423, 0.2343, 0.8296], ["C", "2i", 0.4423, 0.8892, 0.2117], ["C", "2i", 0.4851, 0.0255, 0.1881], ["H", "2i", 0.0032, 0.323, 0.9456], ["H", "2i", 0.1366, 0.0727, 0.954], ["H", "2i", 0.1489, 0.4279, 0.8987], ["H", "2i", 0.1486, 0.9367, 0.2748], ["H", "2i", 0.1601, 0.8987, 0.6232], ["H", "2i", 0.1958, 0.1239, 0.4795], ["H", "2i", 0.2152, 0.7703, 0.2701], ["H", "2i", 0.2448, 0.824, 0.9547], ["H", "2i", 0.2542, 0.4095, 0.9987], ["H", "2i", 0.2663, 0.3109, 0.6212], ["H", "2i", 0.3669, 0.5753, 0.7354], ["H", "2i", 0.3683, 0.9107, 0.3448], ["H", "2i", 0.3734, 0.5486, 0.4425], ["H", "2i", 0.4071, 0.109, 0.2143], ["H", "2i", 0.4445, 0.7349, 0.5843], ["H", "2i", 0.4673, 0.7677, 0.9092], ["H", "2i", 0.4718, 0.3273, 0.8153], ["N", "2i", 0.0843, 0.3114, 0.1827], ["N", "2i", 0.1531, 0.6936, 0.8213], ["N", "2i", 0.1802, 0.4181, 0.2615]]}}, "values": {"formation_energy_eV_per_atom": -0.009, "energy_above_hull_meV_per_atom": 179, "cohesive_energy_eV_per_atom": 5.01, "band_gap_eV": 3.7, "gap_is_direct": false, "least_direct_gap_eV": 3.71, "density_g_per_cm3": 1.31, "volume_Å3_per_atom": 9.0, "magnetic_order": "none", "covalent_groups_of_non_metals_per_formula_unit": {"C17H17N3": 1}, "dimensions_of_bonding": 0, "is_polar": false, "nearest_neighbours_Å": {"C–H": 1.08, "N–N": 1.31, "C–N": 1.35, "C–C": 1.38}, "neighbours": {"C1": "1 N at 1.36 Å and 2 C at 1.38 and 1.46 Å", "C2, C11, C14 and C16": "3 C at 1.39 to 1.51 Å", "C3, C4, C5, C8, C9, C12, C15 and C17": "1 H at 1.08 to 1.09 Å and 2 C at 1.39 to 1.40 Å (C–C–C 120 to 122°)", "C6 and C10": "3 H at 1.09 to 1.10 Å and 1 C at 1.50 Å", "C7": "1 H at 1.08 Å, 1 N at 1.35 Å and 1 C at 1.38 Å (N–C–C 104°)", "C13": "2 H at 1.09 Å (109° apart), 1 N at 1.46 Å and 1 C at 1.51 Å (N–C–C 112°)", "H1, H2, H3, H4, H5, H6, H7, H8, H9, H10, H11, H12, H13, H14, H15, H16 and H17": "1 C at 1.08 to 1.10 Å", "N1": "2 N at 1.31 and 1.34 Å (107° apart)", "N2": "1 N at 1.34 Å and 2 C at 1.35 and 1.46 Å", "N3": "1 N at 1.31 Å and 1 C at 1.36 Å (N–N–C 109°)"}, "lowest_mixture_of_other_formulas": [{"formula": "C", "share_of_atoms": 0.405}, {"formula": "NH3", "space_group": "P2_13", "share_of_atoms": 0.324, "formation_energy_eV_per_atom": -0.365, "structure_is_from": "the Materials Project"}, {"formula": "CH4", "space_group": "I-43m", "share_of_atoms": 0.27, "formation_energy_eV_per_atom": -0.258, "structure_is_from": "the Materials Project"}], "energy_above_that_mixture_meV_per_atom": 179}, "measured": ["The calculation began from the structure of COD 4029009 (Nasr-Esfahani et al., The Journal of organic chemistry, 2014, doi:10.1021/jo402170n)."], "notes_on_the_results": {"notes": ["DFT reaches this structure both by itself and after a learned potential has taken the relaxation's first steps. No distortion of lower symmetry was looked for, except any that an order of spins or orbitals brings, so the crystal may be unstable against one.", "Its volume ends 8% smaller than in the measured structure from which it began. The calculation leaves out thermal and zero-point expansion.", "The strongest bonds, judged by their lengths, form separate C₁₇H₁₇N₃ groups, and the shortest contact between those is H–H at 2.11 Å. Between atoms other than H it is C–C at 3.24 Å.", "No moments survive from a start with parallel spins.", "The band gap is indirect, from Γ to the zone-boundary point k = (0.5, 0, −0.5). The least direct gap lies at the zone-boundary point k = (0.5, 0, −0.5). Here k is in the reciprocal axes of the conventional cell."]}, "run_times": {"relaxation_and_ground_state": ["The learned potential PET-MAD, first guess at the structure, which DFT may not use (74 atoms): 75 s on 4 vCPUs (AMD EPYC).", "r²SCAN+rVV10 single point, 2 runs (74 atoms, 16 k-points, spin-polarised): 15 to 32 s each on 16 vCPUs.", "r²SCAN+rVV10 relaxation, 4 runs (74 atoms): from 13 s (20 k-points, 2 steps) to 67 s (16 k-points, 20 steps) on 16 vCPUs, summing to 2.1 min.", "r²SCAN+rVV10 single point with band energies, 3 runs (74 atoms, 20 k-points): from 9 s (bands at 15 k-points) to 33 s (bands at 81 k-points) on 16 vCPUs, summing to 56 s.", "Together these used 67 vCPU-minutes."]}}